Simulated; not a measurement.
{"formula": "CsScH2As2O8", "space_group": "P-1", "property": "refractive index and optical absorption", "method": {"name": "r²SCAN by independent particles, moved to HSE06's gap, without excitons, local fields, phonons or spin–orbit coupling", "program": "dft", "known_error": "In our tests on 54 crystals with direct gaps over 1.2 eV, it missed the refractive index measured below the gap by 3% on average, while Abbe numbers were about a quarter too high, and absorption near the edge was often only half the measured."}, "notes": ["The onsets share the error of HSE06's gap. In our tests on 19 crystals other than halides to which it gave over 6 eV, HSE06 missed the measured gap, mostly an edge of absorption, by 0.65 eV on average, and was usually too narrow.", "The remaining notes are on the crystal's structure and ground state.", "The gap in r²SCAN is typically 20 to 30% too narrow, by our tests."], "values": {"refractive_index_at_long_wavelengths": 1.68, "electronic_permittivity": 2.81, "refractive_index_at_589_nm": 1.7, "refractive_index_at_589_nm_by_polarisation": {"at 26° from a": 1.67, "at 49° from c": 1.7, "at 40° from b": 1.72}, "birefringence_at_long_wavelengths": 0.039, "birefringence_at_589_nm": 0.041, "abbe_number": 53, "onset_of_direct_absorption_at_1_per_μm_eV": 6.55, "onset_above_band_gap_eV": 0.45, "onset_of_direct_absorption_at_10_per_μm_eV": 6.93, "direct_absorption_at_589_nm_per_μm": 0, "efficiency_of_an_ideal_solar_cell_0.5_μm_thick_by_direct_absorption_percent": 0.0}, "structure": {"cell": {"a": 7.513, "b": 9.413, "c": 10.084, "alpha": 65.41, "beta": 70.81, "gamma": 70.26}, "sites": [["Cs", "1a", 0, 0, 0], ["Cs", "2i", 0.1252, 0.1652, 0.5273], ["Sc", "1h", 0.5, 0.5, 0.5], ["Sc", "2i", 0.2952, 0.278, 0.0557], ["H", "2i", 0.1036, 0.7353, 0.7444], ["H", "2i", 0.2252, 0.5529, 0.2884], ["H", "2i", 0.4235, 0.9554, 0.7724], ["As", "2i", 0.0455, 0.4445, 0.7807], ["As", "2i", 0.4077, 0.649, 0.7845], ["As", "2i", 0.4184, 0.8775, 0.2327], ["O", "2i", 0.0658, 0.3692, 0.2145], ["O", "2i", 0.0957, 0.307, 0.9411], ["O", "2i", 0.1035, 0.63, 0.2616], ["O", "2i", 0.2091, 0.7903, 0.7174], ["O", "2i", 0.2403, 0.4565, 0.6404], ["O", "2i", 0.2429, 0.0485, 0.2071], ["O", "2i", 0.3248, 0.5104, 0.9396], ["O", "2i", 0.3502, 0.7357, 0.3933], ["O", "2i", 0.3856, 0.0743, 0.7506], ["O", "2i", 0.4374, 0.4248, 0.3482], ["O", "2i", 0.4803, 0.8187, 0.0854], ["O", "2i", 0.4886, 0.2359, 0.1885]], "relaxed_in": "r²SCAN", "starting_structure": "a measured one from the Crystallography Open Database"}, "ground_state": {"method": "r²SCAN", "program": "dft", "energy_above_hull_meV_per_atom": 0, "magnetic_order": "none"}, "notes_on_the_results": {"notes": ["Every transition is moved up by 1.21 eV, which makes the least direct gap 6.13 eV, as in HSE06. The band gap in HSE06 is 6.10 eV, and without phonons nothing is absorbed between the two.", "The transition across r²SCAN's least direct gap, at Γ, is weak: its Kane energy 2|p|²/m is 0.03 eV, as a mean over polarisations. That is summed over the 2 transitions within about 0.03 eV of the lowest. The first transition at that point whose mean Kane energy is 1 eV or more lies 0.59 eV higher.", "Direct absorption that is under 1 per μm, but can still matter in a thick piece, begins at the least direct gap of 6.13 eV.", "Some polarisation reaches 1 per μm at 6.49 eV, and at 6.68 eV all of them do, a spread of 0.19 eV. The first polarisation lies at 29° from c and the last at 20° from a, 79° apart.", "Up to 13 eV, the mean ε₂, smoothed by 0.1 eV, has peaks of 3.0 at 8.2 eV and 2.6 at 11.2 eV."]}, "run_times": {"this_property": ["HSE06 single point with band energies (42 atoms, 12 k-points, bands at 8 k-points): 55 s on 16 vCPUs (AMD EPYC).", "r²SCAN single point with independent-particle optics (42 atoms, 36 k-points, 292 bands, k·p interpolation between the k-points): 67 s on 16 vCPUs (AMD EPYC).", "r²SCAN single point with independent-particle optics (42 atoms, 36 k-points, 1 k-point for the optics, 95 empty bands): 38 s on 16 vCPUs (AMD EPYC).", "Together these used 43 vCPU-minutes."]}}